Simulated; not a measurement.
{"formula": "CaY2Ag3In3", "space_group": "Amm2", "property": "Bader charges", "method": {"name": "r²SCAN, with Bader's analysis of the density", "program": "our DFT code", "known_error": "In our tests on over 100 crystals, our DFT code's and VASP's mean charges of an element differed by 0.01 e in the median, and by about 0.3 e at most, in perchlorates, where our DFT code's match a calculation with all the electrons."}, "notes": ["Sites are numbered by element in the order of the structure's list, and are given only where an element's atoms differ by 0.05 e or more.", "A Bader charge is not an oxidation state: in a salt it's usually smaller, and in an alloy it also counts how the atoms share the space.", "Our own script averages the atoms' charges, and gives any maximum of the density on a bond between two like atoms of a non-metal or metalloid to those atoms.", "Electrons between the atoms, as in an electride, count as an atom's unless the density has a maximum there."], "values": {"mean_charges_e": {"Ca": 1.37, "Y": 1.64, "Ag": -1.13, "In": -0.42}, "charges_of_unlike_sites_e": {"Ag1": -0.86, "Ag2": -1.26}, "mean_basin_volumes_Å3": {"Ca": 14.2, "Y": 17.1, "Ag": 26.7, "In": 27.3}}, "structure": {"cell": {"a": 3.84, "b": 13.769, "c": 7.962}, "sites": [["Ca", "2a", 0, 0, 0], ["Y", "4d", 0, 0.2003, 0.3996], ["Ag", "2a", 0, 0, 0.6006], ["Ag", "4e", 0.5, 0.1677, 0.1016], ["In", "2b", 0.5, 0, 0.3355], ["In", "4e", 0.5, 0.1342, 0.7332]], "relaxed_in": "r²SCAN", "starting_structure": "a calculated one from the Open Quantum Materials Database"}, "ground_state": {"method": "r²SCAN", "program": "our DFT code", "energy_above_hull_meV_per_atom": 10, "magnetic_order": "none"}, "run_times": {"this_property": ["Our DFT code, r²SCAN single point with Bader charges (9 atoms, 420 k-points): 40 s on 4 vCPUs (AMD EPYC)."]}}